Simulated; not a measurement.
{"formula": "GdCd2", "space_group": "P6/mmm", "property": "surface energy and work function", "of": {"face": "(0 0 0 1)", "terminations": ["Gd, with 2 Cd at 1.73 Å beneath it as cut", "2 Cd, with Gd at 1.73 Å beneath it as cut"]}, "method": {"name": "r²SCAN on a slab", "program": "dft", "known_error": "In our r²SCAN tests on four faces of Fe and Ni, work functions were 0.25 to 1.0 eV too low, and Fe's mean surface energy matched measurement; other magnets' are untested."}, "notes": ["The slab was started in the crystal's magnetic order, and no other was tried at the face.", "The surface stress is rough: in our test on one face of a metal, it went from 0.8 to 1.9 N/m with the mesh and the thickness.", "The moments are sizes, for each element's outermost atoms, however deep those lie. Each is within a sphere whose radius is about 0.4 of its atom's shortest bond, so a change in that bond at the face changes the value by that alone.", "The cut breaks 28.1 Gd–Cd (3.35 Å), 9.4 Cd–Cd (3.46 Å) and 4.7 Gd–Gd (3.46 Å) bonds per nm², for the two new faces together.", "The slab's two sides differ, so its energy and stress are their means, and any pair of numbers is in the order of the terminations.", "The slab is bare and stoichiometric. A learned potential (PET-OMat, with Tb for Gd) chose its cut and starting positions, from which r²SCAN relaxed it, with its middle held. A reconstruction may have been missed, and no other thickness was tried.", "The remaining notes are on the crystal's structure and ground state.", "r²SCAN can choose the wrong magnetic order in a metal."], "values": {"mean_surface_energy_J_per_m2": 0.95, "work_function_eV": [2.54, 4.04], "mean_tensile_surface_stress_averaged_over_directions_N_per_m": 0.2, "outer_atoms_move_out_from_slab_middle_A": [{"Gd": -0.16}, {"Cd": -0.17}], "moment_within_spheres_of_topmost_atoms_μB": [{"Gd": 7.5}, {"Gd": 7.39}], "their_moment_within_spheres_in_the_crystal_μB": [{"Gd": 7.36}, {"Gd": 7.36}]}, "structure": {"cell": {"a": 4.962, "c": 3.464}, "sites": [["Gd", "1a", 0, 0, 0], ["Cd", "2d", "1/3", "2/3", 0.5]], "relaxed_in": "r²SCAN", "starting_structure": "a calculated one from the Materials Project", "slab": {"atoms": 12, "thickness_A": 13.9, "surface_cell": {"a": 4.96, "b": 4.96, "gamma": 120.0}}}, "ground_state": {"method": "r²SCAN", "program": "dft", "energy_above_hull_meV_per_atom": 0, "magnetic_order": "ferromagnetic"}, "notes_on_the_results": {"notes": ["Another cut of this face gives 0.98 J/m²."]}, "run_times": {"this_property": ["The learned potential PET-OMat, first guess at the structure, which DFT may not use (3 atoms): 9 s on 4 vCPUs (AMD EPYC).", "The learned potential PET-OMat, screening and relaxations of candidate slabs, 3 runs (at most 96 atoms): from 21 s (1 face) to 95 s (11 faces) on 16 vCPUs (AMD EPYC), summing to 2.5 min.", "r²SCAN relaxation in a fixed cell, 4 runs (spin-polarised, cell with vacuum): from 21 s (12 atoms, 64 k-points, 4 steps) to 86 s (24 atoms, 40 k-points, 5 steps) on 16 vCPUs (AMD EPYC), summing to 3.0 min.", "r²SCAN single point, 4 runs (spin-polarised): from 25 s (6 atoms, 1,463 k-points) to 97 s (24 atoms, 77 k-points, cell with vacuum) on 16 vCPUs (AMD EPYC), summing to 3.6 min.", "r²SCAN single point, 4 runs (spin-polarised): from 18 s (3 atoms, 2,299 k-points) to 76 s (12 atoms, 121 k-points, cell with vacuum) on 4 vCPUs (AMD EPYC), summing to 3.8 min.", "Together these used 2.7 vCPU-hours.", "These runs were for 4 cuts of its faces together."]}}